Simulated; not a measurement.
{"formula": "Cd3AsBrCl2", "space_group": "Pm", "property": "spin–orbit splittings at the band edges", "method": {"name": "r²SCAN with spin–orbit coupling", "program": "dft", "known_error": "In our tests on 11 semiconductors with no atom heavier than tellurium, r²SCAN's split-off energies were typically 5% under the measured ones (in Carrier and Wei, arXiv:cond-mat/0403409), while its gaps are usually too narrow, and its spin splittings have had only one test against measurement (Sakano et al., arXiv:1205.3005)."}, "notes": ["The bands, and so the gap, were made self-consistent with spin–orbit coupling, with no atom moved.", "The remaining notes are on the crystal's structure and ground state.", "The gap in r²SCAN+rVV10 is typically 20 to 30% too narrow, by our tests."], "caution": "The crystal's structure or ground state is in some doubt; see the notes after the results.", "values": {"r²SCAN_gap_without_the_coupling_eV": 1.27, "r²SCAN_gap_with_the_coupling_eV": 1.27, "valence_top_at": "Γ", "conduction_bottom_at": "Γ", "valence_spin_splitting_meV": 0, "valence_spin_splitting_coefficient_α_eV_Å": 0.08, "conduction_spin_splitting_meV": 0, "conduction_spin_splitting_coefficient_α_eV_Å": 0.09}, "structure": {"cell": {"a": 6.84, "b": 4.517, "c": 7.06, "beta": 74.53}, "sites": [["Cd", "1a", 0, 0, 0], ["Cd", "1a", 0.5607, 0, 0.8138], ["Cd", "1b", 0.1896, 0.5, 0.538], ["As", "1a", 0.2611, 0, 0.668], ["Br", "1b", 0.1252, 0.5, 0.1769], ["Cl", "1a", 0.6282, 0, 0.1494], ["Cl", "1b", 0.7689, 0.5, 0.7099]], "relaxed_in": "r²SCAN+rVV10", "starting_structure": "a calculated one, made by putting other elements into a structure from the Materials Project or the Crystallography Open Database and relaxing it with the learned potential PET-OMat"}, "ground_state": {"method": "r²SCAN+rVV10", "program": "dft", "energy_above_hull_meV_per_atom": 68, "magnetic_order": "none"}, "notes_on_the_results": {"notes": ["Without the coupling, neither edge is a threefold level that lies clear of the other bands, so no split-off energy is given.", "Spins at the valence edge: the band's two branches lie within 1 meV of each other. Near Γ they part by 2αk, with a linear coefficient α of 0.08 eV Å along [0 1 0] and next to nothing across it. The spins keep mostly to one axis, along [1 0 −3]. Their component along it makes up 95% of their squared length, with each direction of k weighted by its splitting squared. Rashba's pattern makes up 36% of the spins' squared length, with the same weights.", "Spins at the conduction edge: the band's two branches lie within 1 meV of each other. Near Γ they part by 2αk, with a linear coefficient α of 0.09 eV Å along [0 1 0], under 0.05 along [3 0 −1], and next to nothing at right angles to both. The spins circle round the point at right angles to k, in Rashba's pattern. Their component along any one axis makes up at most 76% of their squared length, with each direction of k weighted by its splitting squared. Rashba's pattern makes up 90% of the spins' squared length, with the same weights.", "The remaining notes are on the crystal's structure and ground state.", "The crystal's relaxation moved far from the starting structure."]}, "run_times": {"this_property": ["r²SCAN single point, 2 runs (7 atoms): 18 s (48 k-points) and 45 s (200 k-points) on 4 vCPUs (Intel Xeon).", "r²SCAN single point with band energies, 2 runs (7 atoms, 48 k-points): 23 s (bands at 5 k-points) and 54 s (bands at 111 k-points) on 4 vCPUs (Intel Xeon).", "r²SCAN+SOC single point with band energies (7 atoms, 48 k-points, with a search for the band edges over many further k-points): 50 s on 16 vCPUs (Intel Xeon).", "Together these used 23 vCPU-minutes."]}}